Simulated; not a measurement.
{"formula": "Cs2In2(Te4O10)(TeO3)2", "space_group": "P-1", "property": "dielectric response", "method": {"name": "r²SCAN perturbation theory, at 0 K", "program": "dft", "known_error": "In our tests against measurements, in r²SCAN, electronic permittivities of main-group and closed-shell compounds were typically 4% too high (65 crystals), and static ones under 20 were 4% off (85, mostly measured at room temperature)."}, "notes": ["The indices and the reflectance, at normal incidence, hold well below the gap and above the vibrations, and the polarisability is by Clausius and Mossotti's relation. A single permittivity is a mean over directions, and the single index and the reflectance follow from the mean electronic permittivity. The principal indices are listed lowest first, and the birefringence is their spread.", "Tensors have x along a and y in the plane of a and b, and a Born tensor is that of the atom at its site's listed position, with a row for each direction of the field. An element's sites are numbered in the structure's order.", "The listed frequencies are harmonic, at Γ and transverse, with each degenerate set given once. Stability away from Γ wasn't calculated.", "The values leave out spin–orbit coupling.", "The remaining notes are on the crystal's structure and ground state.", "The gap in r²SCAN is typically 20 to 30% too narrow, by our tests."], "values": {"static_permittivity": 9.44, "electronic_permittivity": 3.51, "ionic_permittivity": 5.93, "refractive_index": 1.87, "principal_refractive_indices": [1.772, 1.888, 1.96], "birefringence": 0.188, "reflectance_below_the_gap": 0.093, "electronic_polarisability_Å3_per_formula_unit": 52.1, "static_permittivity_tensor": [[9.81, 0.28, -0.39], [0.28, 7.17, -1.54], [-0.39, -1.54, 11.4]], "electronic_permittivity_tensor": [[3.59, 0.13, -0.09], [0.13, 3.19, -0.11], [-0.09, -0.11, 3.77]], "born_charges_e": [{"site": "Cs", "mean": 1.4, "tensor": [[1.27, 0.13, -0.05], [0.12, 1.53, 0.02], [0.03, 0.08, 1.39]]}, {"site": "In1", "mean": 3.62, "tensor": [[4.3, 0.39, 0.55], [-0.11, 3.42, 0.87], [-0.11, 0.15, 3.14]]}, {"site": "In2", "mean": 3.83, "tensor": [[4.38, -0.06, 0.23], [-0.05, 2.48, 0.07], [-0.4, -0.41, 4.63]]}, {"site": "Te1", "mean": 3.06, "tensor": [[3.09, 0.29, -0.22], [0.06, 2.25, -0.74], [0.28, -1.04, 3.82]]}, {"site": "Te2", "mean": 3.67, "tensor": [[3.03, 0.49, -0.89], [0.88, 3.41, -1.05], [-1.2, -0.18, 4.57]]}, {"site": "Te3", "mean": 2.91, "tensor": [[3.36, 0.03, 0.02], [0.02, 1.99, 0.48], [0.16, 0.39, 3.39]]}, {"site": "O1", "mean": -1.76, "tensor": [[-2.29, 0.29, 0.57], [-0.6, -0.95, 0.41], [1.02, -0.17, -2.05]]}, {"site": "O2", "mean": -1.75, "tensor": [[-2.32, -0.23, -0.75], [0.22, -1.23, 0.17], [-0.73, 0.1, -1.71]]}, {"site": "O3", "mean": -1.96, "tensor": [[-1.45, -0.86, 0.02], [-0.19, -2.99, -0.03], [0.05, -0.1, -1.43]]}, {"site": "O4", "mean": -1.96, "tensor": [[-0.83, -0.03, 0.22], [0.07, -1.76, 0.83], [-0.05, 1.68, -3.28]]}, {"site": "O5", "mean": -1.87, "tensor": [[-2.09, 0.53, 0.5], [0.15, -1.86, -0.28], [0.64, -0.61, -1.66]]}, {"site": "O6", "mean": -1.76, "tensor": [[-2.56, -0.78, -0.38], [-0.19, -1.32, -0.05], [-0.46, -0.17, -1.4]]}, {"site": "O7", "mean": -1.85, "tensor": [[-2.17, -0.05, 0.91], [-0.35, -1.09, 0.3], [0.78, 0.04, -2.28]]}, {"site": "O8", "mean": -1.85, "tensor": [[-1.37, 0.02, -0.33], [-0.1, -0.92, -0.52], [-0.26, 0.1, -3.25]]}], "infrared_active_frequencies_cm-1": [35, 49, 57, 60, 69, 77, 81, 100, 107, 120, 129, 140, 141, 155, 164, 180, 187, 207, 211, 223, 232, 246, 300, 350, 354, 379, 410, 414, 437, 445, 478, 598, 663, 667, 694, 701, 751, 770, 772], "permittivity_that_each_adds": [0.76, 0.12, 0.06, 0.23, 0.16, 0.08, 0.22, 0.04, 0.17, 0.14, 0.13, 0.05, 0.15, 0.23, 0.01, 0.14, 0.13, 0.02, 0.45, 0.78, 0.19, 0.22, 0.01, 0.13, 0.04, 0.25, 0.09, 0.02, 0.03, 0.15, 0.06, 0.14, 0.08, 0.15, 0.14, 0.06, 0.06, 0.0, 0.02], "other_optical_frequencies_cm-1": [35, 49, 57, 64, 69, 75, 93, 99, 112, 119, 130, 134, 154, 177, 201, 207, 218, 249, 270, 279, 326, 341, 359, 370, 405, 438, 451, 489, 633, 650, 664, 679, 727, 746, 777, 795], "highest_polar_longitudinal_frequency_cm-1": 789}, "structure": {"cell": {"a": 5.831, "b": 7.849, "c": 11.349, "alpha": 79.27, "beta": 89.44, "gamma": 70.03}, "sites": [["Cs", "2i", 0.1743, 0.6128, 0.3385], ["In", "1a", 0, 0, 0], ["In", "1f", 0.5, 0, 0.5], ["Te", "2i", 0.0721, 0.8276, 0.6524], ["Te", "2i", 0.2191, 0.5136, 0.9206], ["Te", "2i", 0.4856, 0.0227, 0.1655], ["O", "2i", 0.1108, 0.4708, 0.1016], ["O", "2i", 0.1683, 0.222, 0.4278], ["O", "2i", 0.1724, 0.7611, 0.9194], ["O", "2i", 0.2278, 0.5778, 0.7341], ["O", "2i", 0.2413, 0.127, 0.9025], ["O", "2i", 0.2761, 0.8928, 0.1477], ["O", "2i", 0.2884, 0.8168, 0.5296], ["O", "2i", 0.4076, 0.0775, 0.6733]], "relaxed_in": "r²SCAN", "starting_structure": "a measured one from the Crystallography Open Database"}, "ground_state": {"method": "r²SCAN", "program": "dft", "energy_above_hull_meV_per_atom": 0, "magnetic_order": "none"}, "notes_on_the_results": {"notes": ["Of the 5.93 that the ions add to the mean permittivity, 0.78 comes from the vibration at 223 cm⁻¹ (kinetic energy 65% O and 31% In) and 0.76 from that at 35 cm⁻¹ (75% Cs and 13% Te). The polar vibrations' mean frequency, weighted by what each adds and taken over inverse squares, is 80 cm⁻¹.", "The lowest optical vibration's kinetic energy is 75% Cs and 13% Te, and the highest one's 93% O.", "The structure's symmetry forbids piezoelectricity."]}, "run_times": {"this_property": ["r²SCAN DFPT Γ-point phonons, permittivity and Born charges with their ground state (26 atoms, 24 k-points, further k-points of its own for the field's response): 2.9 min on 16 vCPUs (Intel Xeon)."]}}